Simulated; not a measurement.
{"formula": "BaMoO4", "space_group": "I4_1/a", "property": "an insulator's quasiparticle gap, as photoemission measures it", "method": {"name": "G₀W₀, starting from the crystal as relaxed in r²SCAN", "program": "dft", "settings": {"start": "PBE"}, "as_run": ["G₀W₀ from PBE, by the DFT code, on the structure that r²SCAN relaxed in the DFT code, with the screening's full dependence on frequency and without spin–orbit coupling or phonons."], "by_quantity": ["band gap, least direct gap: G₀W₀ from PBE"], "in_general": "One step of many-body perturbation theory corrects a starting functional's band edges for screened exchange and correlation. Excitons, phonons and spin–orbit coupling, which usually lower absorption edges, are left out. Started from r²SCAN it averaged 0.1 eV above 24 simple solids' measured gaps, and started from HSE06 0.3, scattering by 0.2. From r²SCAN, shallow filled d levels left gaps too narrow, by 1.4 eV in CuCl and 0.5 in ZnO, probably partly because our basis is incomplete. The DFT code calculates the quasiparticle levels. Our own scripts extrapolate them in plane waves and k-points, interpolate the corrections onto the crystal's denser bands, and for heavy atoms may estimate spin–orbit coupling from its effect in r²SCAN.", "caveats": ["One step of GW depends on its start. From PBE it usually leaves gaps too narrow, most with shallow filled d levels, or where it more than doubles PBE's gap."]}, "notes": ["G₀W₀ from PBE, by the DFT code, on the structure that r²SCAN relaxed in the DFT code, with the screening's full dependence on frequency and without spin–orbit coupling or phonons."], "values": {"band_gap_by_G₀W₀_from_PBE_in_eV": 6.48, "least_direct_gap_by_G₀W₀_from_PBE_in_eV": 6.48, "excess_of_the_least_direct_gap_over_the_band_gap_by_G₀W₀_from_PBE_in_eV": 0}, "structure": {"origin_choice": 2, "cell": {"a": 5.615, "c": 12.761}, "sites": [["Ba", "4a", 0, 0.25, 0.125], ["Mo", "4b", 0, 0.25, 0.625], ["O", "16f", 0.1209, 0.0177, 0.7025]], "relaxed_in": "r²SCAN", "starting_structure": "a measured one from the Crystallography Open Database"}, "notes_on_the_results": {"notes": ["Band gap by G₀W₀: 6.48 eV, direct, at Γ. Other k-points, in another valley or along a flat band, lie so near an edge in energy that whether the gap is direct is too close to tell. Taken at face value, the valence band is 0.04 eV lower at a point near k = (0.25, 0, 0.5) than at Γ, and the conduction band is 0.01 eV higher at the zone-boundary point k = (0, 0, 1) than at Γ. Here k is in the reciprocal axes of the conventional cell.", "In PBE, G₀W₀'s two edge states lie 4.11 eV apart. With bare exact exchange in place of PBE's exchange and correlation they would lie 14.9 eV apart, so screening takes back 8.4 eV. The quasiparticles' weights Z are 0.75 at the top and 0.79 at the bottom.", "Convergence: 32 k-points, with the screening and the empty bands cut off at 100 eV, give an unconverged 6.38 eV. Extrapolating the mesh, from 16 and 32 points, changes that by 0.00 eV. Extrapolating the basis, by runs with harder PAW files and cutoffs of up to 260 eV on a coarser mesh, and by a remainder that is fitted to higher cutoffs in small cells, changes it by +0.11 eV. The numerical error is about ±0.06 eV, mostly from the basis.", "Spin–orbit coupling changes r²SCAN's gap by under 0.02 eV."], "on_the_method": {"caveats": ["The numerical error is about ±0.06 eV, mostly from the basis."], "uncertainty_of_the_calculation": {"band gap": "0.06 eV"}}}, "run_times": {"this_calculation": ["G₀W₀@PBE quasiparticle energies with their ground state, 5 runs (12 atoms): from 29 s (4 k-points, 505 bands, 100 eV screening cutoff) to 4.9 min (32 k-points, 505 bands, 100 eV screening cutoff) on 4 vCPUs (AMD EPYC), summing to 10 min.", "G₀W₀@PBE quasiparticle energies with their ground state (12 atoms, 4 k-points, 1,963 bands, 260 eV screening cutoff): 3.7 min on 16 vCPUs (AMD EPYC).", "r²SCAN+SOC single point with band energies (12 atoms, 4×4×4 k-mesh, with a search for the band edges over many further k-points): 49 s on 16 vCPUs (Intel Xeon).", "Together these used 1.9 vCPU-hours."]}}